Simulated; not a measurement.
{"series": "dissociative adsorption, as the face changes (reaction: Si₃H₈(g) → SiH(SiH₃)₂* + H*; crystal: Ge; cover of the other sites: H)", "what_changes": "the face", "about": "These values are gathered from the members' own records, and the series may have further members that aren't given here. A pair of members is compared in the methods that have both. The methods disagree on it if two put it in opposite orders, each by more than any stated margin, and it's otherwise too close to tell if one is within that margin. Signs are counted likewise. A percentage is null where the mean size is within the margin. Agreement between methods doesn't show that they're right.", "quantities": [{"quantity": "the barrier from the lowest earlier minimum on the surface to the saddle, in eV", "methods_and_checks": ["Plane-wave PAW DFT on slabs in the DFT code, with no zero-point terms. A learned potential proposed the structures, r²SCAN+rVV10 converged them, and any other method is a single point on those. This sort of step missed our check against measurements. Against 3 measured activation energies of hydrides' and HCl's sticking on Si(001) and Ge(001), with zero-point terms added and the lowest of our mechanisms for each, r²SCAN+rVV10 was off by 0.33 eV on average (98% of their mean size), and too low in each. On the same structures the error was 0.26 eV (77%) in HSE06-D3(BJ), 0.21 eV (62%) in rev-vdW-DF2, 0.19 eV (57%) in RPBE. An apparent activation energy of sticking is only a rough measure of the saddle's energy from the gas. RPBE has no dispersion term, so can put a state that dispersion binds, as it does a large adsorbed molecule, far too high. The methods' agreement is therefore also counted without it. A value “on a cluster” is a hybrid's on the slab, corrected to the named method on a cluster that is cut from it, and so isn't independent of that hybrid's."], "members": [{"member": "(001)-2×1, at the two atoms of one dimer (bare Ge and bare Ge)", "r²SCAN+rVV10": 0.51, "HSE06-D3(BJ)": 0.63, "rev-vdW-DF2": 0.62, "RPBE": 0.26, "ωB97M-V on a cluster": 0.8}, {"member": "(110), at two bonded surface atoms (bare Ge and bare Ge)", "r²SCAN+rVV10": 0.7, "HSE06-D3(BJ)": 0.75, "rev-vdW-DF2": 0.79, "RPBE": 0.73, "ωB97M-V on a cluster": 0.89}], "agreement": {"margin": 0.03, "all methods but RPBE and ωB97M-V on a cluster": {"on_each_member's_sign": {"agree": 2, "disagree": 0}, "on_each_pair's_order": {"agree": 1, "disagree": 0}}, "all methods": {"on_each_member's_sign": {"agree": 2, "disagree": 0}, "on_each_pair's_order": {"agree": 1, "disagree": 0}}, "HSE06-D3(BJ) against r²SCAN+rVV10": {"on_each_member's_sign": {"agree": 2, "disagree": 0}, "on_each_pair's_order": {"agree": 1, "disagree": 0}, "mean_difference": 0.085, "mean_absolute_difference_as_percent_of_the_mean_size": 14.0, "mean_absolute_difference_in_changes_between_members_as_percent_of_their_mean_size": 36.8}, "rev-vdW-DF2 against r²SCAN+rVV10": {"on_each_member's_sign": {"agree": 2, "disagree": 0}, "on_each_pair's_order": {"agree": 1, "disagree": 0}, "mean_difference": 0.1, "mean_absolute_difference_as_percent_of_the_mean_size": 16.5, "mean_absolute_difference_in_changes_between_members_as_percent_of_their_mean_size": 10.5}, "RPBE against r²SCAN+rVV10": {"on_each_member's_sign": {"agree": 2, "disagree": 0}, "on_each_pair's_order": {"agree": 1, "disagree": 0}, "mean_difference": -0.11, "mean_absolute_difference_as_percent_of_the_mean_size": 23.1, "mean_absolute_difference_in_changes_between_members_as_percent_of_their_mean_size": 147.4}, "ωB97M-V on a cluster against r²SCAN+rVV10": {"on_each_member's_sign": {"agree": 2, "disagree": 0}, "on_each_pair's_order": {"agree": 1, "disagree": 0}, "mean_difference": 0.24, "mean_absolute_difference_as_percent_of_the_mean_size": 39.7, "mean_absolute_difference_in_changes_between_members_as_percent_of_their_mean_size": 52.6}}}, {"quantity": "the largest rise on the whole way from the reactants to the products, any desorption included, in eV", "methods_and_checks": ["Plane-wave PAW DFT on slabs in the DFT code, with no zero-point terms. A learned potential proposed the structures, r²SCAN+rVV10 converged them, and any other method is a single point on those. This sort of step missed our check against measurements. Against 3 measured activation energies of hydrides' and HCl's sticking on Si(001) and Ge(001), with zero-point terms added and the lowest of our mechanisms for each, r²SCAN+rVV10 was off by 0.33 eV on average (98% of their mean size), and too low in each. On the same structures the error was 0.26 eV (77%) in HSE06-D3(BJ), 0.21 eV (62%) in rev-vdW-DF2, 0.19 eV (57%) in RPBE. An apparent activation energy of sticking is only a rough measure of the saddle's energy from the gas. RPBE has no dispersion term, so can put a state that dispersion binds, as it does a large adsorbed molecule, far too high. The methods' agreement is therefore also counted without it. A value “on a cluster” is a hybrid's on the slab, corrected to the named method on a cluster that is cut from it, and so isn't independent of that hybrid's."], "members": [{"member": "(001)-2×1, at the two atoms of one dimer (bare Ge and bare Ge)", "r²SCAN+rVV10": 0.51, "HSE06-D3(BJ)": 0.63, "rev-vdW-DF2": 0.62, "RPBE": 0.66, "ωB97M-V on a cluster": 0.8}, {"member": "(110), at two bonded surface atoms (bare Ge and bare Ge)", "r²SCAN+rVV10": 0.7, "HSE06-D3(BJ)": 0.75, "rev-vdW-DF2": 0.79, "RPBE": 1.04, "ωB97M-V on a cluster": 0.89}], "agreement": {"margin": 0.03, "all methods but RPBE and ωB97M-V on a cluster": {"on_each_member's_sign": {"agree": 2, "disagree": 0}, "on_each_pair's_order": {"agree": 1, "disagree": 0}}, "all methods": {"on_each_member's_sign": {"agree": 2, "disagree": 0}, "on_each_pair's_order": {"agree": 1, "disagree": 0}}, "HSE06-D3(BJ) against r²SCAN+rVV10": {"on_each_member's_sign": {"agree": 2, "disagree": 0}, "on_each_pair's_order": {"agree": 1, "disagree": 0}, "mean_difference": 0.085, "mean_absolute_difference_as_percent_of_the_mean_size": 14.0, "mean_absolute_difference_in_changes_between_members_as_percent_of_their_mean_size": 36.8}, "rev-vdW-DF2 against r²SCAN+rVV10": {"on_each_member's_sign": {"agree": 2, "disagree": 0}, "on_each_pair's_order": {"agree": 1, "disagree": 0}, "mean_difference": 0.1, "mean_absolute_difference_as_percent_of_the_mean_size": 16.5, "mean_absolute_difference_in_changes_between_members_as_percent_of_their_mean_size": 10.5}, "RPBE against r²SCAN+rVV10": {"on_each_member's_sign": {"agree": 2, "disagree": 0}, "on_each_pair's_order": {"agree": 1, "disagree": 0}, "mean_difference": 0.245, "mean_absolute_difference_as_percent_of_the_mean_size": 40.5, "mean_absolute_difference_in_changes_between_members_as_percent_of_their_mean_size": 100.0}, "ωB97M-V on a cluster against r²SCAN+rVV10": {"on_each_member's_sign": {"agree": 2, "disagree": 0}, "on_each_pair's_order": {"agree": 1, "disagree": 0}, "mean_difference": 0.24, "mean_absolute_difference_as_percent_of_the_mean_size": 39.7, "mean_absolute_difference_in_changes_between_members_as_percent_of_their_mean_size": 52.6}}}, {"quantity": "the saddle's energy from the gas, in eV", "methods_and_checks": ["Plane-wave PAW DFT on slabs in the DFT code, with no zero-point terms. A learned potential proposed the structures, r²SCAN+rVV10 converged them, and any other method is a single point on those. This sort of step missed our check against measurements. Against 3 measured activation energies of hydrides' and HCl's sticking on Si(001) and Ge(001), with zero-point terms added and the lowest of our mechanisms for each, r²SCAN+rVV10 was off by 0.33 eV on average (98% of their mean size), and too low in each. On the same structures the error was 0.26 eV (77%) in HSE06-D3(BJ), 0.21 eV (62%) in rev-vdW-DF2, 0.19 eV (57%) in RPBE. An apparent activation energy of sticking is only a rough measure of the saddle's energy from the gas. RPBE has no dispersion term, so can put a state that dispersion binds, as it does a large adsorbed molecule, far too high. The methods' agreement is therefore also counted without it. A value “on a cluster” is a hybrid's on the slab, corrected to the named method on a cluster that is cut from it, and so isn't independent of that hybrid's."], "members": [{"member": "(001)-2×1, at the two atoms of one dimer (bare Ge and bare Ge)", "r²SCAN+rVV10": -0.08, "HSE06-D3(BJ)": -0.22, "rev-vdW-DF2": 0.06, "RPBE": 0.66, "ωB97M-V on a cluster": 0.03}, {"member": "(110), at two bonded surface atoms (bare Ge and bare Ge)", "r²SCAN+rVV10": 0.16, "HSE06-D3(BJ)": -0.02, "rev-vdW-DF2": 0.31, "RPBE": 1.04, "ωB97M-V on a cluster": 0.21}], "agreement": {"margin": 0.03, "all methods but RPBE and ωB97M-V on a cluster": {"on_each_member's_sign": {"agree": 0, "disagree": 1, "too_close_to_tell": 1}, "on_each_pair's_order": {"agree": 1, "disagree": 0}}, "all methods": {"on_each_member's_sign": {"agree": 0, "disagree": 1, "too_close_to_tell": 1}, "on_each_pair's_order": {"agree": 1, "disagree": 0}}, "HSE06-D3(BJ) against r²SCAN+rVV10": {"on_each_member's_sign": {"agree": 1, "disagree": 0, "too_close_to_tell": 1}, "on_each_pair's_order": {"agree": 1, "disagree": 0}, "mean_difference": -0.16, "mean_absolute_difference_as_percent_of_the_mean_size": 133.3, "mean_absolute_difference_in_changes_between_members_as_percent_of_their_mean_size": 16.7}, "rev-vdW-DF2 against r²SCAN+rVV10": {"on_each_member's_sign": {"agree": 1, "disagree": 1}, "on_each_pair's_order": {"agree": 1, "disagree": 0}, "mean_difference": 0.145, "mean_absolute_difference_as_percent_of_the_mean_size": 120.8, "mean_absolute_difference_in_changes_between_members_as_percent_of_their_mean_size": 4.2}, "RPBE against r²SCAN+rVV10": {"on_each_member's_sign": {"agree": 1, "disagree": 1}, "on_each_pair's_order": {"agree": 1, "disagree": 0}, "mean_difference": 0.81, "mean_absolute_difference_as_percent_of_the_mean_size": 675.0, "mean_absolute_difference_in_changes_between_members_as_percent_of_their_mean_size": 58.3}, "ωB97M-V on a cluster against r²SCAN+rVV10": {"on_each_member's_sign": {"agree": 1, "disagree": 0, "too_close_to_tell": 1}, "on_each_pair's_order": {"agree": 1, "disagree": 0}, "mean_difference": 0.08, "mean_absolute_difference_as_percent_of_the_mean_size": 66.7, "mean_absolute_difference_in_changes_between_members_as_percent_of_their_mean_size": 25.0}}}, {"quantity": "the adsorption energy, in eV", "methods_and_checks": ["Plane-wave PAW DFT on slabs in the DFT code, with no zero-point terms. A learned potential proposed the structures, r²SCAN+rVV10 converged them, and any other method is a single point on those. This sort of step missed our check against measurements. Against 3 measured activation energies of hydrides' and HCl's sticking on Si(001) and Ge(001), with zero-point terms added and the lowest of our mechanisms for each, r²SCAN+rVV10 was off by 0.33 eV on average (98% of their mean size), and too low in each. On the same structures the error was 0.26 eV (77%) in HSE06-D3(BJ), 0.21 eV (62%) in rev-vdW-DF2, 0.19 eV (57%) in RPBE. An apparent activation energy of sticking is only a rough measure of the saddle's energy from the gas. RPBE has no dispersion term, so can put a state that dispersion binds, as it does a large adsorbed molecule, far too high. The methods' agreement is therefore also counted without it. A value “on a cluster” is a hybrid's on the slab, corrected to the named method on a cluster that is cut from it, and so isn't independent of that hybrid's."], "members": [{"member": "(001)-2×1, at the two atoms of one dimer (bare Ge and bare Ge)", "r²SCAN+rVV10": -0.59, "HSE06-D3(BJ)": -0.85, "rev-vdW-DF2": -0.56, "RPBE": 0.4, "ωB97M-V on a cluster": -0.77}, {"member": "(110), at two bonded surface atoms (bare Ge and bare Ge)", "r²SCAN+rVV10": -0.54, "HSE06-D3(BJ)": -0.77, "rev-vdW-DF2": -0.48, "RPBE": 0.31, "ωB97M-V on a cluster": -0.68}], "agreement": {"margin": 0.03, "all methods but RPBE and ωB97M-V on a cluster": {"on_each_member's_sign": {"agree": 2, "disagree": 0}, "on_each_pair's_order": {"agree": 1, "disagree": 0}}, "all methods": {"on_each_member's_sign": {"agree": 0, "disagree": 2}, "on_each_pair's_order": {"agree": 0, "disagree": 1}}, "HSE06-D3(BJ) against r²SCAN+rVV10": {"on_each_member's_sign": {"agree": 2, "disagree": 0}, "on_each_pair's_order": {"agree": 1, "disagree": 0}, "mean_difference": -0.245, "mean_absolute_difference_as_percent_of_the_mean_size": 43.4, "mean_absolute_difference_in_changes_between_members_as_percent_of_their_mean_size": 60.0}, "rev-vdW-DF2 against r²SCAN+rVV10": {"on_each_member's_sign": {"agree": 2, "disagree": 0}, "on_each_pair's_order": {"agree": 1, "disagree": 0}, "mean_difference": 0.045, "mean_absolute_difference_as_percent_of_the_mean_size": 8.0, "mean_absolute_difference_in_changes_between_members_as_percent_of_their_mean_size": 60.0}, "RPBE against r²SCAN+rVV10": {"on_each_member's_sign": {"agree": 0, "disagree": 2}, "on_each_pair's_order": {"agree": 0, "disagree": 1}, "mean_difference": 0.92, "mean_absolute_difference_as_percent_of_the_mean_size": 162.8, "mean_absolute_difference_in_changes_between_members_as_percent_of_their_mean_size": 280.0}, "ωB97M-V on a cluster against r²SCAN+rVV10": {"on_each_member's_sign": {"agree": 2, "disagree": 0}, "on_each_pair's_order": {"agree": 1, "disagree": 0}, "mean_difference": -0.16, "mean_absolute_difference_as_percent_of_the_mean_size": 28.3, "mean_absolute_difference_in_changes_between_members_as_percent_of_their_mean_size": 80.0}}}, {"quantity": "the reaction energy, in eV", "methods_and_checks": ["Plane-wave PAW DFT on slabs in the DFT code, with no zero-point terms. A learned potential proposed the structures, r²SCAN+rVV10 converged them, and any other method is a single point on those. This sort of step missed our check against measurements. Against 3 measured activation energies of hydrides' and HCl's sticking on Si(001) and Ge(001), with zero-point terms added and the lowest of our mechanisms for each, r²SCAN+rVV10 was off by 0.33 eV on average (98% of their mean size), and too low in each. On the same structures the error was 0.26 eV (77%) in HSE06-D3(BJ), 0.21 eV (62%) in rev-vdW-DF2, 0.19 eV (57%) in RPBE. An apparent activation energy of sticking is only a rough measure of the saddle's energy from the gas. RPBE has no dispersion term, so can put a state that dispersion binds, as it does a large adsorbed molecule, far too high. The methods' agreement is therefore also counted without it. A value “on a cluster” is a hybrid's on the slab, corrected to the named method on a cluster that is cut from it, and so isn't independent of that hybrid's."], "members": [{"member": "(001)-2×1, at the two atoms of one dimer (bare Ge and bare Ge)", "r²SCAN+rVV10": -2.01, "HSE06-D3(BJ)": -2.23, "rev-vdW-DF2": -1.61, "RPBE": -0.86, "ωB97M-V on a cluster": -2.17}, {"member": "(110), at two bonded surface atoms (bare Ge and bare Ge)", "r²SCAN+rVV10": -1.84, "HSE06-D3(BJ)": -2.07, "rev-vdW-DF2": -1.42, "RPBE": -0.64, "ωB97M-V on a cluster": -1.99}], "agreement": {"margin": 0.03, "all methods but RPBE and ωB97M-V on a cluster": {"on_each_member's_sign": {"agree": 2, "disagree": 0}, "on_each_pair's_order": {"agree": 1, "disagree": 0}}, "all methods": {"on_each_member's_sign": {"agree": 2, "disagree": 0}, "on_each_pair's_order": {"agree": 1, "disagree": 0}}, "HSE06-D3(BJ) against r²SCAN+rVV10": {"on_each_member's_sign": {"agree": 2, "disagree": 0}, "on_each_pair's_order": {"agree": 1, "disagree": 0}, "mean_difference": -0.225, "mean_absolute_difference_as_percent_of_the_mean_size": 11.7, "mean_absolute_difference_in_changes_between_members_as_percent_of_their_mean_size": 5.9}, "rev-vdW-DF2 against r²SCAN+rVV10": {"on_each_member's_sign": {"agree": 2, "disagree": 0}, "on_each_pair's_order": {"agree": 1, "disagree": 0}, "mean_difference": 0.41, "mean_absolute_difference_as_percent_of_the_mean_size": 21.3, "mean_absolute_difference_in_changes_between_members_as_percent_of_their_mean_size": 11.8}, "RPBE against r²SCAN+rVV10": {"on_each_member's_sign": {"agree": 2, "disagree": 0}, "on_each_pair's_order": {"agree": 1, "disagree": 0}, "mean_difference": 1.18, "mean_absolute_difference_as_percent_of_the_mean_size": 61.0, "mean_absolute_difference_in_changes_between_members_as_percent_of_their_mean_size": 29.4}, "ωB97M-V on a cluster against r²SCAN+rVV10": {"on_each_member's_sign": {"agree": 2, "disagree": 0}, "on_each_pair's_order": {"agree": 1, "disagree": 0}, "mean_difference": -0.155, "mean_absolute_difference_as_percent_of_the_mean_size": 8.1, "mean_absolute_difference_in_changes_between_members_as_percent_of_their_mean_size": 5.9}}}]}